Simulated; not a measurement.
{"formula": "Bi2OSF2", "space_group": "Pmc2_1", "property": "band gap under pressure", "method": {"name": "r²SCAN+rVV10, from cells of slightly less and more volume with the shape and atoms relaxed, at 0 K", "program": "dft", "known_error": "In our tests of r²SCAN on nine mostly stiff crystals without moments, the gap's dE/d ln V was on average 1.0 eV from the measured one and its dE/dP 7 meV per GPa, though a soft crystal's error per GPa can be many times that."}, "notes": ["The slopes leave out spin–orbit coupling, which can change them.", "The remaining notes are on the crystal's structure and ground state.", "Without spin–orbit coupling, the gap in r²SCAN+rVV10 of a compound of Pb, Bi or Po can be far wider than the real one, as it is in PbTe and Bi₂Te₃.", "With spin–orbit coupling a gap in r²SCAN+rVV10 is usually too narrow, so it needn't be nearer the real one than the gap without."], "caution": "Some of these results are doubtful; see the notes after them.", "values": {"gap_slope_with_pressure_meV_per_GPa": -26.0, "gap_slope_with_log_volume_eV": 1.08, "least_direct_gap_slope_with_log_volume_eV": 1.38, "hydrostatic_bulk_modulus_GPa": 41.7}, "structure": {"cell": {"a": 3.779, "b": 7.599, "c": 7.126}, "sites": [["Bi", "2a", 0, 0.1112, 0], ["Bi", "2b", 0.5, 0.3586, 0.3828], ["O", "2a", 0, 0.2002, 0.2902], ["S", "2b", 0.5, 0.1066, 0.6351], ["F", "2a", 0, 0.4381, 0.5828], ["F", "2b", 0.5, 0.3099, 0.0311]], "relaxed_in": "r²SCAN+rVV10", "starting_structure": "a calculated one from the Alexandria database"}, "ground_state": {"method": "r²SCAN+rVV10", "program": "dft", "energy_above_hull_meV_per_atom": 64, "band_gap_eV": 2.78, "band_gap_with_spin_orbit_eV": 2.28, "magnetic_order": "none"}, "notes_on_the_results": {"notes": ["With 2% less and more volume (steps of 0.02 in ln V), and the shape and atoms relaxed, the pressure changes by +0.91 and −0.76 GPa, which is a bulk modulus of 41.7 GPa. Each 1% of volume changes a by 0.18%, b by 0.22% and c by 0.60%.", "The r²SCAN+rVV10 gap changes by −20 meV when squeezed and by +24 meV when stretched, so dE/d ln V is 1.08 eV and dE/dP is −26.0 meV per GPa.", "The least direct gap changes by −27 meV when squeezed and by +28 meV when stretched, so its dE/d ln V is 1.38 eV and its dE/dP is −33.0 meV per GPa.", "Its elastic constants didn't settle whether the structure is mechanically stable, and these results are for it with its symmetry kept."]}, "run_times": {"this_property": ["r²SCAN+rVV10 relaxation in a fixed cell, 8 runs (12 atoms, 192 k-points): from 9 s (1 step) to 33 s (7 steps) on 16 vCPUs (AMD EPYC), summing to 3.0 min.", "r²SCAN+rVV10 single point with band energies, 3 runs (12 atoms, 54 k-points, bands at 58 k-points): 9 to 10 s each on 16 vCPUs (AMD EPYC), summing to 29 s.", "Together these used 56 vCPU-minutes."]}}